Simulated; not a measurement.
{"formula": "Sc2TiRh3", "space_group": "Cmmm", "property": "plasma frequency and Fermi velocity", "method": {"name": "r²SCAN", "program": "The DFT code and BoltzTraP2 26.3.1", "known_error": "In our tests on 28 metals, its plasma frequencies missed the measured ones by 13% in the median and were mostly too high, most of all in the magnets Fe and FeSn, at 1.7 and 2.6 times the measured."}, "notes": ["BoltzTraP2 interpolated the bands from 2356 irreducible k-points. The sums over the Fermi surface are at 300 K, without spin–orbit coupling. The plasma frequency is Drude's, unscreened. All electrons are taken to have one mean free path λ, which isn't calculated. Correlations that make electrons heavier are left out."], "structure": {"cell": {"a": 4.525, "b": 13.527, "c": 3.132}, "sites": [["Sc", "4i", 0, 0.3335, 0], ["Ti", "2a", 0, 0, 0], ["Rh", "2c", 0.5, 0, 0.5], ["Rh", "4j", 0, 0.1577, 0.5]], "relaxed_in": "r²SCAN", "starting_structure": "a calculated one from the Alexandria database"}, "values": {"plasma_frequency_eV": 4.5, "rms_fermi_velocity_1e5_m_per_s": 4.11, "resistivity_times_mean_free_path_1e-16_ohm_m2": 11.0, "lowest_plasma_frequency_eV": 3.84, "highest_plasma_frequency_eV": 5.13, "resistivity_times_mean_free_path_along_best_axis_1e-16_ohm_m2": 8.93, "resistivity_times_mean_free_path_along_worst_axis_1e-16_ohm_m2": 13.0}, "ground_state": {"method": "r²SCAN", "program": "dft", "energy_above_hull_meV_per_atom": 24, "magnetic_order": "none"}, "notes_on_the_results": {"notes": ["The plasma frequency is 5.13 eV along a, 4.43 along b and 3.84 along c, with a root mean square of 4.50. On their own k-mesh, these sums have 0.73 states per eV and atom at the Fermi level.", "The resistivity times λ is 8.93 × 10⁻¹⁶ Ω m² along a, 11.9 along b and 13.0 along c, with a harmonic mean of 11.0."]}, "run_times": {"this_property": ["r²SCAN single point with band energies, 4 runs (6 atoms, 432 k-points): from 16 s (bands at 140 k-points) to 23 s (bands at 320 k-points) on 4 vCPUs (AMD EPYC), summing to 78 s.", "r²SCAN single point with band energies, 4 runs (6 atoms, 432 k-points): from 8 s (bands at 860 k-points) to 14 s (bands at 1,178 k-points) on 16 vCPUs (AMD EPYC), summing to 45 s.", "BoltzTraP2, band interpolation and Boltzmann transport, 4 runs (6 atoms, 7 bands): from 5 s (140 irreducible k-points) to 43 s (2,356 irreducible k-points) on 4 vCPUs (AMD EPYC), summing to 66 s.", "Together these used 22 vCPU-minutes."]}}